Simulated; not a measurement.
{"formula": "Rb3TaS4", "space_group": "Pnma", "property": "band gap", "method": {"name": "HSE06, without phonons or spin–orbit coupling, but for the values that name the coupling", "program": "dft", "known_error": "In our tests on 150 semiconductors to which it gave 1 to 4 eV, HSE06 missed the measured gap by 0.3 eV on average, and was up to about 1 eV too narrow in ionic ones."}, "notes": ["The change that spin–orbit coupling makes to the gap is from HSE06 made self-consistent with it."], "structure": {"cell": {"a": 9.559, "b": 10.975, "c": 9.601}, "sites": [["Rb", "4c", 0.1422, 0.25, 0.0853], ["Rb", "8d", 0.0509, 0.5419, 0.29], ["Ta", "4c", 0.2179, 0.25, 0.5159], ["S", "4c", -0.0015, 0.25, 0.4226], ["S", "4c", 0.1999, 0.25, 0.7516], ["S", "8d", 0.1672, 0.5786, 0.9494]], "relaxed_in": "r²SCAN+rVV10", "starting_structure": "a calculated one from the Materials Project"}, "values": {"band_gap_eV": 3.83, "gap_type": "direct", "valence_top_at": "Γ", "conduction_bottom_at": "Γ", "least_direct_gap_eV": 3.83, "band_gap_with_spin_orbit_eV": 3.81, "least_direct_gap_with_spin_orbit_eV": 3.81}, "ground_state": {"method": "r²SCAN+rVV10", "program": "dft", "energy_above_hull_meV_per_atom": 0, "band_gap_eV": 3.18, "band_gap_with_spin_orbit_eV": 3.16, "magnetic_order": "none"}, "run_times": {"this_property": ["HSE06 single point with band energies (32 atoms, 4 k-points, bands at 4 k-points): 46 s on 32 vCPUs (AMD EPYC).", "HSE06 single point (32 atoms, 4 k-points): 20 s on 32 vCPUs (AMD EPYC).", "HSE06+SOC single point (32 atoms, 4 k-points): 80 s on 32 vCPUs (AMD EPYC).", "Together these used 78 vCPU-minutes."]}}